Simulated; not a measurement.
{"formula": "HfC", "space_group": "Fm-3m", "property": "relaxed structure and ground state", "method": {"name": "BEEF-vdW", "program": "VASP 6.6.1", "in_general": "The crystal is relaxed with density functional theory in VASP, a plane-wave PAW code, using BEEF-vdW, a nonlocal van der Waals functional that was trained on molecules, solids and surfaces, with spin. DFT starts from a learned potential's guess (PET-MAD or PET-OMat) where that lies near the starting structure, and from the starting structure too where the guess goes far. A few collinear magnetic orders are tried wherever a moment survives, and the relaxation keeps the starting symmetry unless such an order lowers it. All this is at 0 K, for perfectly ordered crystals, without zero-point energy, spin–orbit coupling or a Hubbard U. VASP gives the energies, forces and stresses, and our own optimiser moves the atoms and the cell, with the stress corrected for the finite cutoff."}, "structure": {"cell": {"a": 4.654}, "sites": [["Hf", "4a", 0, 0, 0], ["C", "4b", 0.5, 0.5, 0.5]], "relaxed_in": "BEEF-vdW", "starting_structure": "a calculated one from the Materials Project", "before_relaxation": {"space_group": "Fm-3m", "cell": {"a": 4.634}, "sites": [["Hf", "4a", 0, 0, 0], ["C", "4b", 0.5, 0.5, 0.5]]}}, "values": {"volume_Å3_per_atom": 12.6, "density_g_per_cm3": 12.56, "formation_energy_eV_per_atom": -0.915, "band_gap_eV": 0.0, "magnetic_order": "none"}, "notes_on_the_results": {"notes": ["Relaxed HfC: space group Fm-3m, 2 atoms in the primitive cell, 12.60 Å³ per atom, 12.56 g/cm³", "Neighbours: Hf has 6 C at 2.33 Å and 12 Hf at 3.29 Å [HfC₆ octahedron]. C has 6 Hf at 2.33 Å.", "Formation energy: −0.915 eV per atom, from hcp Hf (space group P6_3/mmc) and graphite (space group P6_3/mmc).", "Magnetism: no moments. No lower state came from starting with parallel spins.", "Band gap (BEEF-vdW): none, so it is a metal. Its electrons could fill whole bands, but these overlap the next by at least 1.43 eV. The density of states at the Fermi level, averaged over about 0.1 eV, is 0.13 per eV per atom."]}, "run_times": {"this_calculation": ["VASP, BEEF-vdW single point, 3 runs (2 atoms, light settings): from 15 s (6×6×6 k-mesh, spin-polarised) to 18 s (12×12×12 k-mesh, spin-polarised) on 16 vCPUs (AMD EPYC), summing to 48 s.", "The learned potential PET-OMat, finite-difference Hessian to precondition DFT's relaxation, 2 runs (2 atoms): 8 to 10 s each on 4 vCPUs (AMD EPYC).", "VASP, BEEF-vdW relaxation, 2 runs (2 atoms, 3 steps): 63 s (16×16×16 k-mesh) and 7.8 min (12×12×12 k-mesh) on 16 vCPUs (AMD EPYC).", "VASP, BEEF-vdW single point with band energies (2 atoms, 12×12×12 k-mesh, bands at 145 k-points): 29 s on 16 vCPUs (AMD EPYC).", "Together these used 2.7 vCPU-hours."]}}